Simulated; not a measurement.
{"formula": "LaSF", "space_group": "P4/nmm", "property": "surface energy and band edges", "of": {"face": "(0 0 1)", "termination": "S, with La at 0.83 Å beneath it as cut"}, "method": {"name": "r²SCAN on a slab, with HSE06 for the band edges that are marked so", "program": "dft", "known_error": "In our tests on ten faces, ionisation energies were on average 0.4 eV off in HSE06 and 0.8 in r²SCAN, and up to 1.1 and 1.7 too low (MgO), and seven faces' affinities 0.3 and 0.4 eV off on average, and up to 0.9 and 1.2; the surface energy is untested."}, "notes": ["The cut breaks 12.2 La–S (2.94 Å) bonds per nm², for the two new faces together.", "The slab is bare and stoichiometric. A learned potential (PET-OMat) chose its cut and starting positions, from which r²SCAN relaxed it, with its middle held. A reconstruction may have been missed.", "The remaining notes are on the crystal's structure and ground state.", "The gap in r²SCAN is typically 20 to 30% too narrow, by our tests."], "caution": "The crystal's structure or ground state is in some doubt; see the notes after the results.", "values": {"surface_energy_J_per_m2": 0.59, "ionisation_energy_eV": 6.57, "electron_affinity_eV": 4.7, "ionisation_energy_hse06_eV": 6.99, "electron_affinity_hse06_eV": 4.58, "gap_at_face_eV": 1.87, "tensile_surface_stress_averaged_over_directions_N_per_m": 2.6, "outer_atoms_move_out_from_slab_middle_A": {"S": 0.06}}, "structure": {"origin_choice": 2, "cell": {"a": 4.055, "c": 6.972}, "sites": [["La", "2c", 0.25, 0.25, 0.2299], ["S", "2c", 0.25, 0.25, 0.6517], ["F", "2a", 0.75, 0.25, 0]], "relaxed_in": "r²SCAN", "starting_structure": "a measured one from the Crystallography Open Database", "slab": {"atoms": 18, "thickness_A": 20.9, "surface_cell": {"a": 4.05, "b": 4.05, "gamma": 90.0}}}, "ground_state": {"method": "r²SCAN", "program": "dft", "energy_above_hull_meV_per_atom": 0, "magnetic_order": "none"}, "notes_on_the_results": {"notes": ["The remaining notes are on the crystal's structure and ground state.", "Learned potentials relaxed some other structures of this formula and put them higher, and DFT didn't calculate them, so one may still be lower."]}, "run_times": {"this_property": ["The learned potential PET-OMat, first guess at the structure, which DFT may not use (6 atoms): 8 s on 4 vCPUs (AMD EPYC).", "The learned potential PET-OMat, screening and relaxations of candidate slabs, 3 runs (at most 128 atoms): from 26 s (1 face) to 2.1 min (12 faces) on 16 vCPUs, summing to 3.2 min.", "r²SCAN relaxation in a fixed cell, 2 runs (16 k-points, cell with vacuum): 13 s (18 atoms, 2 steps) and 16 s (12 atoms, 4 steps) on 4 vCPUs (AMD EPYC).", "r²SCAN relaxation in a fixed cell, 6 runs (cell with vacuum): from 12 s (24 atoms, 12 k-points, 4 steps) to 3.3 min (72 atoms, 8 k-points, 6 steps) on 16 vCPUs, summing to 5.3 min.", "r²SCAN single point, 11 runs: from 5 s (6 atoms, 90 k-points) to 37 s (48 atoms, 3 k-points, cell with vacuum) on 4 vCPUs (AMD EPYC), summing to 2.9 min.", "r²SCAN single point, 5 runs (cell with vacuum): from 13 s (36 atoms, 15 k-points) to 80 s (72 atoms, 10 k-points) on 16 vCPUs (AMD EPYC), summing to 2.5 min.", "r²SCAN single point with band energies, 4 runs (cell with vacuum): from 11 s (18 atoms, 25 k-points, bands at 23 k-points) to 2.5 min (72 atoms, 10 k-points, bands at 21 k-points) on 16 vCPUs (AMD EPYC), summing to 3.9 min.", "r²SCAN single point with band energies, 2 runs (6 atoms, bands at 1 k-point): 5 s (75 k-points) and 7 s (72 k-points) on 4 vCPUs (AMD EPYC).", "HSE06 single point (6 atoms, 72 k-points): 10 s on 16 vCPUs (AMD EPYC).", "HSE06 single point, 4 runs (cell with vacuum): from 49 s (12 atoms, 9 k-points) to 16 min (48 atoms, 3 k-points) on 16 vCPUs (AMD EPYC), summing to 32 min.", "Together these used 13 vCPU-hours.", "These runs were for 4 cuts of its faces together."]}}